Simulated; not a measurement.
{"formula": "Cs3Sr2NpSe6", "space_group": "C2/m", "property": "relaxed structure and formation energy", "method": {"name": "r²SCAN+rVV10", "program": "dft", "known_error": "On compounds of Pa to Cm in our tests, with or without rVV10, it missed over 50 measured formation enthalpies by 0.07 to 0.08 eV per atom and 147 volumes by 2.2% on average."}, "notes": ["A learned potential took the relaxation's first steps, and DFT finished it. No distortion of lower symmetry was looked for, except any that an order of spins or orbitals brings, so the crystal may be unstable against one.", "The values with spin–orbit coupling rest on a further run, with no atom moved and the spins started along c. All the others leave it out. With Pa to Cm we haven't tested the coupling's effect on the formation energy against measurement, and it can differ much between functionals and between programs.", "The hull is built from a list of measured and predicted phases of these elements, in the same method. Most of those were relaxed by a learned potential and then loosely by DFT, which in a few left the potential's cell as it was.", "In our tests the cohesive energies of Th to Cm missed by up to 1 eV per atom.", "A label such as Cs1 counts that element's sites, in the structure's order.", "The formation energy is relative to bcc Cs, fcc Sr (ferromagnetic in r²SCAN+rVV10, unlike the real metal; the moments lower that metal by about 8 meV per Sr atom), α-Np and trigonal Se.", "Our list of phases has no other structure of this formula, so none was compared.", "A partly filled 5f shell has several states in r²SCAN, and a calculation can end in one that is up to 0.1 eV per atom above the lowest, with another gap and another ranking of the magnetic orders.", "The moments on neptunium are the spins alone, without the orbital moment, which opposes the spin and is usually as large or larger. The real moments on neptunium, and their order, may be quite different, or they may vanish.", "Neptunium has no stable isotope, so this crystal is radioactive.", "With spin–orbit coupling a gap in r²SCAN+rVV10 is usually too narrow, so it needn't be nearer the real one than the gap without.", "r²SCAN+rVV10 can choose the wrong magnetic order, or give one to a crystal that really has none."], "caution": "Some of these results are doubtful; see the notes after them.", "structure": {"cell": {"a": 7.628, "b": 13.169, "c": 8.674, "beta": 106.89}, "sites": [["Cs", "2a", 0, 0, 0], ["Cs", "4g", 0, 0.3231, 0], ["Sr", "4h", 0, 0.1655, 0.5], ["Np", "2d", 0, 0.5, 0.5], ["Se", "4i", 0.2663, 0, 0.6964], ["Se", "8j", 0.2137, 0.3496, 0.6907]], "relaxed_in": "r²SCAN+rVV10", "before_relaxation": {"source": "a calculated one from the Alexandria database", "space_group": "C2/m", "cell": {"a": 7.76, "b": 13.417, "c": 8.717, "beta": 107.2}, "sites": [["Cs", "2a", 0, 0, 0], ["Cs", "4g", 0, 0.3261, 0], ["Sr", "4h", 0, 0.166, 0.5], ["Np", "2d", 0, 0.5, 0.5], ["Se", "4i", 0.2661, 0, 0.6917], ["Se", "8j", 0.2125, 0.3504, 0.6886]]}}, "values": {"formation_energy_eV_per_atom": -1.769, "energy_above_hull_meV_per_atom": 37, "cohesive_energy_eV_per_atom": 4.05, "band_gap_eV": 0.7, "gap_is_direct": true, "least_direct_gap_eV": 0.7, "density_g_per_cm3": 5.12, "volume_Å3_per_atom": 34.74, "magnetic_order": "antiferromagnetic", "kind_of_order_is_decided_in_this_method": true, "net_moment_μB_per_formula_unit": 0.0, "formation_energy_with_spin_orbit_eV_per_atom": -1.774, "band_gap_with_spin_orbit_eV": 0.59, "dimensions_of_bonding": 3, "is_polar": false, "nearest_neighbours_Å": {"Np–Se": 2.78, "Sr–Se": 3.11, "Cs–Se": 3.53}, "neighbours": {"Cs1": "6 Se (4 at 3.53 and 2 at 3.76 Å)", "Cs2": "6 Se (2 at 3.54, 2 at 3.58 and 2 at 3.71 Å)", "Sr": "6 Se (2 at 3.11 and 4 at 3.12 Å) [SrSe₆ octahedron, angles 78 to 96°]", "Np": "6 Se (4 at 2.78 and 2 at 2.80 Å) [NpSe₆ octahedron]", "Se1": "1 Np at 2.80 Å, 2 Sr at 3.12 Å and 3 Cs (2 at 3.58 and 1 at 3.76 Å)", "Se2": "1 Np at 2.78 Å, 2 Sr at 3.11 and 3.12 Å and 3 Cs (1 at 3.53, 1 at 3.54 and 1 at 3.71 Å)"}, "lowest_mixture_of_other_formulas": [{"formula": "Cs3SrNp2Se6", "space_group": "C2/m", "share_of_atoms": 0.5, "formation_energy_eV_per_atom": -1.828, "structure_is_from": "Alexandria"}, {"formula": "Cs2Se2", "space_group": "Pbam", "share_of_atoms": 0.25, "formation_energy_eV_per_atom": -1.179, "structure_is_by_analogy": true}, {"formula": "SrSe", "space_group": "Fm-3m", "share_of_atoms": 0.25, "formation_energy_eV_per_atom": -2.388, "structure_is_from": "the Materials Project"}], "energy_above_that_mixture_meV_per_atom": 37}, "notes_on_the_results": {"notes": ["Through its 6 Se, Sr shares edges with 3 Sr and 3 Np. Through its 6 Se, Np shares edges with 6 Sr. That count leaves out Cs.", "The relaxed crystal is itself among the listed phases, one from Alexandria.", "Its gap is called direct or indirect in the zone of the magnetic cell, which is twice as large as the crystal's primitive cell and folds its bands. r²SCAN puts the filled 5f levels of neptunium too high and the empty ones too low, so the real gap may be much wider than r²SCAN's.", "Spin–orbit coupling changes the gap by at most a third, and on average narrows the direct gaps by under a third of the least one, so the bands are taken not to be inverted by it. Its band edges weren't searched for again with spin–orbit coupling, so its gap with that may be too wide."]}, "run_times": {"relaxation_and_ground_state": ["The learned potential PET-OMat, first guess at the structure, which DFT may not use (12 atoms): 9 s on 4 vCPUs (AMD EPYC).", "r²SCAN+rVV10 single point, 4 runs (12 atoms): from 51 s (30 k-points, light settings) to 2.5 min (3×3×3 k-mesh, spin-polarised) on 4 vCPUs (Intel Xeon), summing to 6.4 min.", "r²SCAN+rVV10 single point, 12 runs (spin-polarised): from 16 s (12 atoms, 36 k-points, light settings) to 1.9 min (12 atoms, 120 k-points) on 16 vCPUs, summing to 11 min.", "r²SCAN+rVV10 relaxation (12 atoms, 48 k-points, spin-polarised, 7 steps): 2.1 min on 16 vCPUs (AMD EPYC).", "r²SCAN+rVV10 single point with band energies, 4 runs (24 atoms, spin-polarised): from 63 s (18 k-points, bands at 11 k-points) to 5.2 min (60 k-points, bands at 80 k-points) on 16 vCPUs, summing to 9.2 min.", "r²SCAN+rVV10+SOC single point with band energies (24 atoms, 18 k-points, bands at 11 k-points): 13 min on 16 vCPUs (AMD EPYC).", "Together these used 9.9 vCPU-hours."]}}